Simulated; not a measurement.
{"material": "amorphous SiO₂/largely crystalline HfO₂ with an oxide layer of 75% P and 25% Nd", "family": "dipole layers between amorphous silica and largely crystalline hafnia", "design": {"dopant": "P", "codopant": "Nd", "share": 25}, "added_cations_1e14_per_cm2": {"Nd": 1.81, "P": 5.44}, "method": "Learned potentials made this structure. NEP89 quenched the two films, and PET-MAD relaxed them, and then, with every mass set to 25 u, melted the middle of the stack at 5000 K, held it at 3200 K for 4.5 ps, cooled it to 1400 K in 9 ps and then to 100 K, and relaxed it. r²SCAN in our DFT code at 500 eV (PAW, Γ point, dipole correction) then relaxed it for up to 12 steps, towards 0.12 eV/Å. Atoms tagged 0 stayed where the potentials put them, and those tagged 2 moved as one body. The undoped stacks' and crystalline oxides' values were calculated beforehand in our DFT code, with the same PAW files. A threshold shift is the vacuum step of a blank, which is the same stack with a layer of HfO₂, less this stack's. The learned potential is poor for open 4f shells, so it melted La in place of Nd, and only the DFT relaxation tells the two apart. There Nd is trivalent, with its 4f electrons held in the core, so their levels are left out of the gap. In trials with P alone, no chain of bonds joined the silica to the hafnia in 3 of 16 cells. The shift of such a cell is that of two separate faces with the oxide between them, and not of a bonded gate stack.", "check_against_measurements": "This method missed its check: for six elements, differences between mean shifts were 0.32 V off, where 0.25 was allowed and predicting no change gives 0.44. That supports a large change's direction, and not its size. The other quantities are unchecked. No measured shift was compared for Nd. No measured shift was compared for P.", "limits": "There is no silicon channel, gate metal or fixed charge, and the layer was put at the interface by hand. The potentials have no explicit long-range electrostatics. PET-MAD's energies favour large dipoles more than r²SCAN's do, so it probably exaggerates differences between layers. The slab's free faces can set its gap. The melt's height is fixed by an assumed volume for each oxide, which the added thickness mostly repeats.", "note": "This is one small glass. Its step scatters from glass to glass by 0.6 to 1.2 V, depending on the layer, so only the mean of many is a prediction. A state's shares are as our DFT code divides it among the atoms, and another division would give other shares.", "caution": "Some of these results are doubtful; see the notes after them.", "zero_of_the_shifts": "The blank only adds HfO₂ to HfO₂, which should shift nothing, yet its vacuum step lies 0.26 ± 0.05 V from that of the stack with no layer, for an unknown cause. So the zero of these shifts is unsure by about that much, and those from the blank were mostly more negative than the measured ones.", "threshold_shift_of_all_cells_V": {"mean": -0.706, "standard_error": 0.099, "cells": 126, "mean_from_the_stack_with_no_layer": -0.432}, "r2SCAN": {"vacuum_step_hafnia_less_silica_eV": -0.266, "slab_gap_eV": 4.526, "highest_filled_state_shares": {"Si": 0.0, "O": 0.95, "Hf": 0.04, "Nd": 0.0, "P": 0.0}, "lowest_empty_state_shares": {"Si": 0.15, "O": 0.59, "Hf": 0.25, "Nd": 0.0, "P": 0.0}, "threshold_shift_V": -1.214, "largest_force_left_eV_per_angstrom": 0.075, "dopants": {"Nd": {"effective_coordination_number": 5.1, "oxygen_bond_angstrom": 2.38, "share_of_its_oxygens_on_Si": 0.0, "share_of_its_oxygens_on_Hf": 0.58}, "P": {"effective_coordination_number": 3.85, "oxygen_bond_angstrom": 1.534, "share_of_its_oxygens_on_Si": 0.36, "share_of_its_oxygens_on_Hf": 0.23}}, "Si_O_Si_bridges": 44, "oxygens_on_one_Si": 8, "O_O_bonds": 0}, "structure_from_the_learned_potentials": {"cell_angstrom": [10.5, 10.5, 30.0], "elements": "Si O Si O O O O O O Si O O Si O O O Si O O O Si O O O Si O O O O O Si O Si Si Si Si Si Si O O O O O Si Si O O O Si O O Si O Si Si O O Si O Si O O O O Si O O O O O Si O O Hf O O O O O O O O Hf Hf O Hf O O Hf O O O O O O O O O Hf Hf Hf Hf Hf Hf Hf O Hf O O O O O Hf Hf Hf Hf O O O Hf O O O Hf O O O Hf O O O O O Hf Hf O O O O Hf O Hf O O Nd O O O O O O O P P P O O O O Nd O P O O O P O O P O", "tags": "00101001100001000111111100000101000011100011011011010110011001000110111021122122111211212121211222121211122111121121221122221122221212211212122111111111111111111111111111", "positions_angstrom": [[4.132, 8.754, 5.876], [2.688, 8.373, 5.174], [8.524, 8.492, 13.855], [7.721, 10.191, 6.237], [7.927, 8.447, 12.35], [3.812, 10.216, 6.484], [1.936, 1.716, 5.994], [3.924, 3.11, 10.089], [5.914, 8.886, 10.257], [5.612, 3.394, 6.588], [0.353, 2.418, 8.084], [10.269, 0.332, 6.59], [8.254, 7.881, 8.412], [9.424, 2.606, 10.242], [8.756, 3.938, 7.846], [3.432, 5.638, 8.294], [9.342, 2.672, 8.678], [2.397, 1.124, 10.907], [4.937, 6.995, 11.961], [6.578, 2.892, 10.688], [4.574, 8.204, 10.96], [5.511, 5.123, 10.372], [8.516, 2.704, 12.513], [1.511, 6.241, 10.051], [0.407, 1.832, 6.546], [3.043, 1.366, 8.264], [9.001, 9.326, 8.394], [4.945, 4.82, 6.165], [0.233, 7.231, 5.496], [1.095, 6.321, 12.846], [9.237, 6.753, 5.934], [3.463, 7.858, 9.84], [8.638, 3.799, 6.22], [2.546, 6.866, 8.919], [3.883, 5.871, 6.739], [1.753, 7.31, 6.022], [0.497, 6.105, 11.292], [7.074, 2.13, 12.021], [4.892, 0.784, 9.954], [9.83, 2.774, 5.719], [2.514, 5.866, 5.844], [5.71, 3.415, 8.192], [10.438, 1.336, 14.873], [1.778, 1.388, 12.38], [7.04, 8.724, 6.018], [6.094, 2.389, 13.317], [1.059, 0.075, 13.002], [8.46, 1.379, 8.2], [5.435, 3.622, 9.774], [0.688, 2.562, 12.268], [4.424, 7.41, 6.764], [8.272, 7.234, 11.338], [5.634, 8.903, 5.214], [5.867, 5.683, 11.85], [9.842, 3.187, 11.678], [9.16, 6.843, 7.557], [8.917, 5.226, 5.506], [3.488, 1.574, 9.794], [7.832, 7.276, 9.81], [3.354, 1.25, 6.695], [6.888, 8.104, 7.54], [9.881, 7.25, 11.225], [7.098, 3.296, 5.923], [4.581, 2.198, 6.184], [8.854, 0.055, 7.35], [4.348, 9.578, 11.873], [6.825, 0.543, 11.751], [1.863, 7.658, 7.641], [7.463, 5.957, 11.959], [5.464, 4.744, 13.13], [5.585, 10.299, 11.014], [8.114, 7.74, 5.271], [9.192, 1.553, 24.772], [4.501, 0.03, 17.134], [1.24, 5.228, 17.46], [6.383, 1.551, 24.822], [9.193, 5.055, 24.769], [8.369, 8.566, 21.078], [1.453, 3.302, 23.01], [3.948, 8.552, 24.773], [5.52, 7.138, 18.97], [10.332, 4.742, 20.108], [1.706, 8.468, 19.229], [10.487, 10.3, 24.398], [8.05, 5.001, 21.229], [4.227, 3.342, 20.577], [3.943, 1.558, 24.768], [5.276, 5.078, 20.625], [7.82, 1.552, 23.299], [5.947, 1.261, 17.146], [3.984, 6.801, 22.813], [2.904, 10.351, 18.717], [9.199, 8.554, 24.772], [6.823, 3.972, 15.212], [7.967, 1.577, 21.203], [3.94, 5.055, 24.773], [6.382, 5.051, 24.823], [3.978, 3.309, 22.813], [6.574, 1.602, 19.031], [5.237, 6.802, 24.398], [6.905, 8.562, 19.406], [2.572, 5.053, 23.297], [9.023, 3.283, 20.638], [9.247, 6.585, 20.69], [4.364, 6.848, 20.635], [6.703, 3.302, 23.009], [10.49, 6.802, 24.394], [8.022, 3.082, 18.897], [10.123, 4.741, 14.166], [5.389, 10.093, 18.958], [7.947, 10.442, 19.236], [9.229, 3.301, 22.815], [1.687, 5.189, 19.528], [1.503, 1.418, 19.391], [7.82, 5.052, 23.298], [4.222, 10.282, 20.689], [9.232, 10.301, 22.814], [1.134, 5.053, 24.82], [8.089, 6.847, 19.161], [9.266, 0.006, 20.7], [1.133, 1.551, 24.826], [6.389, 8.554, 24.824], [6.706, 10.301, 23.006], [5.233, 3.302, 24.396], [2.98, 1.887, 13.405], [2.841, 8.66, 21.004], [6.708, 6.804, 23.012], [5.24, 10.3, 24.397], [1.456, 10.303, 23.01], [3.983, 10.299, 22.815], [0.595, 7.122, 20.181], [9.233, 6.804, 22.812], [2.809, 1.376, 21.112], [2.576, 8.553, 23.298], [2.569, 1.553, 23.299], [0.454, 9.991, 19.7], [2.797, 5.126, 21.202], [1.459, 6.804, 23.004], [10.45, 1.795, 20.626], [10.483, 3.301, 24.399], [9.498, 5.917, 16.738], [7.825, 8.552, 23.3], [1.14, 8.551, 24.821], [5.494, 8.616, 21.023], [10.277, 3.227, 16.206], [4.425, 3.323, 14.873], [10.179, 4.724, 11.333], [5.33, 1.538, 20.699], [3.428, 1.206, 15.789], [9.493, 7.174, 14.021], [7.267, 8.683, 17.33], [1.016, 6.53, 15.327], [0.145, 6.127, 14.092], [3.128, 2.392, 14.892], [5.814, 3.646, 14.204], [0.756, 7.713, 17.516], [1.058, 9.54, 15.319], [0.588, 2.048, 17.825], [2.524, 3.32, 19.368], [6.547, 5.202, 18.232], [9.394, 9.825, 13.991], [6.459, 8.11, 16.185], [7.264, 8.453, 14.853], [2.011, 3.269, 15.307], [5.143, 8.958, 16.081], [0.414, 6.392, 16.853], [6.195, 6.637, 16.238], [2.94, 6.782, 19.117], [0.306, 10.434, 14.437], [5.305, 3.241, 18.839]]}, "structure_after_r2SCAN": {"cell_angstrom": [10.5, 10.5, 30.0], "elements": "Si O Si O O O O O O Si O O Si O O O Si O O O Si O O O Si O O O O O Si O Si Si Si Si Si Si O O O O O Si Si O O O Si O O Si O Si Si O O Si O Si O O O O Si O O O O O Si O O Hf O O O O O O O O Hf Hf O Hf O O Hf O O O O O O O O O Hf Hf Hf Hf Hf Hf Hf O Hf O O O O O Hf Hf Hf Hf O O O Hf O O O Hf O O O Hf O O O O O Hf Hf O O O O Hf O Hf O O Nd O O O O O O O P P P O O O O Nd O P O O O P O O P O", "tags": "00101001100001000111111100000101000011100011011011010110011001000110111021122122111211212121211222121211122111121121221122221122221212211212122111111111111111111111111111", "positions_angstrom": [[4.132, 8.754, 5.876], [2.688, 8.373, 5.174], [8.588, 8.64, 13.704], [7.721, 10.191, 6.237], [8.065, 8.638, 12.168], [3.812, 10.216, 6.484], [1.936, 1.716, 5.994], [3.903, 3.202, 10.055], [5.87, 8.978, 10.218], [5.612, 3.394, 6.588], [0.353, 2.418, 8.084], [10.269, 0.332, 6.59], [8.254, 7.881, 8.412], [9.436, 2.598, 10.237], [8.756, 3.938, 7.846], [3.432, 5.638, 8.294], [9.342, 2.672, 8.678], [2.344, 1.231, 10.882], [4.953, 7.061, 11.913], [6.545, 2.937, 10.706], [4.551, 8.271, 10.937], [5.579, 5.195, 10.32], [8.493, 2.781, 12.485], [1.492, 6.173, 9.952], [0.407, 1.832, 6.546], [3.043, 1.366, 8.264], [9.001, 9.326, 8.394], [4.945, 4.82, 6.165], [0.233, 7.231, 5.496], [1.113, 6.365, 12.661], [9.237, 6.753, 5.934], [3.422, 7.879, 9.846], [8.638, 3.799, 6.22], [2.546, 6.866, 8.919], [3.883, 5.871, 6.739], [1.753, 7.31, 6.022], [0.449, 6.128, 11.163], [7.044, 2.189, 12.046], [4.863, 0.881, 9.991], [9.83, 2.774, 5.719], [2.514, 5.866, 5.844], [5.71, 3.415, 8.192], [10.173, 1.643, 14.793], [1.767, 1.58, 12.36], [7.04, 8.724, 6.018], [6.092, 2.466, 13.355], [0.991, 0.348, 13.051], [8.46, 1.379, 8.2], [5.434, 3.68, 9.77], [0.719, 2.793, 12.214], [4.424, 7.41, 6.764], [8.307, 7.331, 11.267], [5.634, 8.903, 5.214], [5.918, 5.78, 11.799], [9.805, 3.275, 11.65], [9.16, 6.843, 7.557], [8.917, 5.226, 5.506], [3.461, 1.659, 9.792], [7.756, 7.278, 9.776], [3.354, 1.25, 6.695], [6.888, 8.104, 7.54], [9.905, 7.328, 11.023], [7.098, 3.296, 5.923], [4.581, 2.198, 6.184], [8.854, 0.055, 7.35], [4.316, 9.629, 11.86], [6.781, 0.604, 11.782], [1.863, 7.658, 7.641], [7.496, 6.106, 11.972], [5.524, 4.814, 13.041], [5.551, 10.369, 11.024], [8.114, 7.74, 5.271], [9.599, 1.794, 24.452], [4.809, 0.232, 16.89], [1.554, 5.396, 17.17], [6.79, 1.792, 24.502], [9.6, 5.297, 24.45], [8.754, 8.809, 20.766], [1.86, 3.543, 22.691], [4.355, 8.793, 24.453], [5.862, 7.409, 18.704], [10.701, 4.98, 19.762], [2.06, 8.686, 18.947], [10.894, 10.541, 24.079], [8.431, 5.219, 20.894], [4.608, 3.558, 20.261], [4.35, 1.799, 24.448], [5.648, 5.315, 20.26], [8.228, 1.794, 22.979], [6.275, 1.444, 16.808], [4.391, 7.042, 22.493], [3.277, 10.575, 18.448], [9.606, 8.795, 24.453], [6.849, 4.131, 15.167], [8.34, 1.828, 20.856], [4.347, 5.297, 24.454], [6.789, 5.292, 24.504], [4.385, 3.55, 22.493], [6.95, 1.824, 18.68], [5.644, 7.043, 24.079], [7.279, 8.803, 19.116], [2.979, 5.295, 22.977], [9.412, 3.51, 20.304], [9.621, 6.816, 20.38], [4.718, 7.098, 20.327], [7.11, 3.544, 22.69], [10.897, 7.044, 24.075], [8.455, 3.311, 18.493], [10.161, 4.886, 14.097], [5.772, 10.344, 18.666], [8.341, 10.665, 18.894], [9.636, 3.542, 22.496], [2.072, 5.405, 19.226], [1.868, 1.64, 19.118], [8.227, 5.294, 22.979], [4.611, 10.522, 20.393], [9.639, 10.542, 22.495], [1.541, 5.294, 24.5], [8.44, 7.089, 18.872], [9.639, 0.243, 20.384], [1.54, 1.792, 24.506], [6.796, 8.795, 24.505], [7.114, 10.543, 22.687], [5.64, 3.544, 24.077], [3.046, 2.065, 13.288], [3.225, 8.88, 20.692], [7.115, 7.045, 22.692], [5.647, 10.542, 24.077], [1.863, 10.544, 22.691], [4.39, 10.54, 22.496], [0.984, 7.35, 19.929], [9.64, 7.045, 22.493], [3.211, 1.637, 20.813], [2.982, 8.795, 22.979], [2.976, 1.794, 22.98], [0.832, 10.221, 19.42], [3.191, 5.36, 20.883], [1.866, 7.045, 22.685], [10.835, 2.024, 20.371], [10.89, 3.542, 24.079], [9.761, 6.038, 16.606], [8.232, 8.794, 22.98], [1.547, 8.792, 24.502], [5.88, 8.874, 20.737], [10.303, 3.463, 16.192], [4.407, 3.559, 14.792], [10.022, 4.819, 11.229], [5.723, 1.766, 20.375], [3.584, 1.368, 15.641], [9.592, 7.338, 13.839], [7.499, 8.856, 17.005], [1.154, 6.727, 15.085], [0.204, 6.252, 13.945], [3.167, 2.549, 14.793], [5.836, 3.776, 14.178], [1.028, 7.869, 17.284], [0.957, 9.979, 15.425], [0.866, 2.293, 17.648], [2.919, 3.545, 19.052], [6.871, 5.444, 18.063], [9.36, 10.004, 13.969], [6.586, 8.211, 15.986], [7.256, 8.47, 14.569], [1.986, 3.336, 15.182], [5.266, 9.05, 15.917], [0.674, 6.548, 16.647], [6.355, 6.739, 16.112], [3.294, 7.008, 18.791], [0.178, 10.757, 14.465], [5.703, 3.454, 18.532]]}, "notes_on_the_results": {"known_limit": "Where our DFT code holds a lanthanide's 4f shell in the core, it uses pslibrary's PAW files with an added f projector. That projector was set by agreement with VASP, so a repeat in VASP isn't wholly independent. "}, "run_times": ["melt and quench of 2 cells with the learned potential PET-MAD, 64 runs (170 atoms): 2,519 to 5,143 s each on 4 vCPUs (AMD EPYC, Intel Xeon).", "r²SCAN relaxation in our DFT code, 127 runs (170 atoms): 147 to 1,183 s each on 16 vCPUs (AMD EPYC, Intel Xeon).", "HSE06 single point in our DFT code, 4 runs (170 atoms): 701 to 963 s each on 16 vCPUs (Intel Xeon).", "r²SCAN relaxation in our DFT code (170 atoms): 905 s on 16 vCPUs (Intel Xeon)."]}